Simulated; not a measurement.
{"formula": "Na2LiZnCl5", "space_group": "Cmc2_1", "property": "refractive index and optical absorption", "method": {"name": "r²SCAN by independent particles, moved to HSE06's gap, without excitons, local fields, phonons or spin–orbit coupling", "program": "dft", "known_error": "In our tests on 54 crystals with direct gaps over 1.2 eV, it missed the refractive index measured below the gap by 3% on average, while Abbe numbers were about a quarter too high, and absorption near the edge was often only half the measured."}, "notes": ["The onsets rest on HSE06's gap, which is too narrow in such halides, and leave out excitons, which lower a real edge and so take back part of that error. In our tests on five, that gap lay from 1.5 eV under the measured edge of absorption to 0.3 above it.", "The remaining notes are on the crystal's structure and ground state.", "The gap of a halide in r²SCAN is typically 25 to 35% too narrow, by our tests."], "caution": "The crystal's structure or ground state is in some doubt; see the notes after the results.", "structure": {"cell": {"a": 3.748, "b": 17.489, "c": 11.896}, "sites": [["Na", "4a", 0, 0.1371, 0], ["Na", "4a", 0, 0.1333, 0.3541], ["Li", "4a", 0, 0.219, 0.7169], ["Zn", "4a", 0, 0.4406, 0.1114], ["Cl", "4a", 0, 0.0409, 0.7176], ["Cl", "4a", 0, 0.2961, 0.347], ["Cl", "4a", 0, 0.3525, 0.6831], ["Cl", "4a", 0, 0.3173, 0.051], ["Cl", "4a", 0, 0.4942, 0.4515]], "relaxed_in": "r²SCAN", "starting_structure": "a calculated one from the Alexandria database"}, "values": {"refractive_index_at_long_wavelengths": 1.67, "electronic_permittivity": 2.8, "refractive_index_at_589_nm": 1.69, "refractive_index_at_589_nm_by_polarisation": {"along a": 1.69, "along b": 1.69, "along c": 1.7}, "birefringence_at_long_wavelengths": 0.013, "birefringence_at_589_nm": 0.014, "abbe_number": 46, "onset_of_direct_absorption_at_1_per_μm_eV": 5.74, "onset_above_band_gap_eV": 0.1, "onset_of_direct_absorption_at_10_per_μm_eV": 6.54, "direct_absorption_at_589_nm_per_μm": 0, "efficiency_of_an_ideal_solar_cell_0.5_μm_thick_by_direct_absorption_percent": 0.0}, "ground_state": {"method": "r²SCAN", "program": "dft", "energy_above_hull_meV_per_atom": 51, "magnetic_order": "none"}, "notes_on_the_results": {"notes": ["Every transition is moved up by 0.82 eV, which makes the least direct gap 5.64 eV, as in HSE06. That is also its band gap.", "The transition across r²SCAN's least direct gap, at Γ, is weak: its Kane energy 2|p|²/m is 0.38 eV, as a mean over polarisations (1.1 along a, 0.00 along b and 0.00 along c). That is summed over the 2 transitions within about 0.03 eV of the lowest. The first transition at that point whose mean Kane energy is 1 eV or more lies 0.08 eV higher.", "Some polarisation reaches 1 per μm at 5.74 eV, and at 5.82 eV all of them do, a spread of 0.08 eV. By axis, it is first reached at 5.82 eV along a, 5.74 eV along b and 5.74 eV along c.", "Up to 13 eV, the mean ε₂, smoothed by 0.1 eV, has a peak of 4.5 at 11.0 eV.", "The remaining notes are on the crystal's structure and ground state.", "The crystal's relaxation moved far from the starting structure."]}, "run_times": {"this_property": ["HSE06 single point with band energies (18 atoms, 20 k-points, bands at 4 k-points): 40 s on 16 vCPUs (Intel Xeon).", "r²SCAN single point with independent-particle optics (18 atoms, 81 k-points, 142 bands, k·p interpolation between the k-points): 3.6 min on 4 vCPUs (Intel Xeon).", "r²SCAN single point with independent-particle optics (18 atoms, 81 k-points, 1 k-point for the optics, 43 empty bands): 56 s on 4 vCPUs (Intel Xeon).", "Together these used 29 vCPU-minutes."]}}